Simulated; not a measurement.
{"formula": "Rh5IrPt2", "space_group": "I4/mmm", "property": "orbital make-up of the electronic states", "method": {"name": "r²SCAN, with Löwdin's projections of the states", "program": "our DFT code", "known_error": "In our tests on 61 crystals, our DFT code and VASP agreed within 0.05 eV on a centre and 1 point on a share nine times in ten, but another choice of orbitals often changes a share by 10 to 60% of itself, and typically moves a centre by 0.1 eV, or by 0.3 for an early metal's d and 0.7 for a metal's p."}, "notes": ["Our DFT code projects the states on free atoms' orbitals, made orthogonal by Löwdin's method, and our own script averages over energy, so counts and shares are approximate.", "A shell's centre is the mean energy of the middle 80% of its filled states, over all its element's atoms, and its marks are the means around their 10% and 90% points. Its count includes its share of the bonds, so a formally empty shell has one too.", "Energies are from the Fermi level, and states are counted down to −12 eV. A shell may have gaps between its marks, so its centre is a mean and needn't be a level. Weight in a distant band can pull a mark far out, and the centre too.", "Densities of states are of both spins, and are converged to about 5%, except beside narrow peaks and in dips. Those at the Fermi level are averaged over about 0.1 eV, so beside a steep edge they take in its tail.", "The rest of the states lies in shells that aren't named, such as most elements' outer s, or in no orbital, as between the atoms. Most metals' empty p shells aren't projected on, so their neighbours' counts and shares take in part of that weight.", "These states are calculated without spin–orbit coupling, which would split Ir 5d and Pt 5d."], "structure": {"cell": {"a": 3.833, "c": 15.425}, "sites": [["Rh", "2a", 0, 0, 0], ["Rh", "8g", 0, 0.5, 0.1204], ["Ir", "2b", 0, 0, 0.5], ["Pt", "4e", 0, 0, 0.2492]], "relaxed_in": "r²SCAN", "starting_structure": "a calculated one from the Alexandria database"}, "values": {"filled_shells": {"Rh 4d": {"electrons_per_atom": 8.1, "centre_eV": -3.13, "lower_mark_eV": -5.9, "upper_mark_eV": -0.7}, "Ir 5d": {"electrons_per_atom": 7.7, "centre_eV": -3.78, "lower_mark_eV": -6.0, "upper_mark_eV": -0.8}, "Pt 5d": {"electrons_per_atom": 8.9, "centre_eV": -3.76, "lower_mark_eV": -6.1, "upper_mark_eV": -1.0}}, "states_at_the_fermi_level_per_eV_per_atom": 1.18, "mean_states_per_eV_per_atom_in_ranges_from_the_fermi_level": {"−1.5 to 0 eV": 1.19, "−0.3 to 0 eV": 1.12, "0 to 0.3 eV": 1.4, "0 to 1.5 eV": 0.96}, "shares_at_the_fermi_level_percent": {"Rh 4d": 64, "Pt 5d": 19, "Ir 5d": 12, "the rest": 5}, "states_at_the_fermi_level_per_eV_per_atom_of_its_element": {"Rh 4d": 1.22, "Ir 5d": 1.15, "Pt 5d": 0.88}}, "ground_state": {"method": "r²SCAN", "program": "our DFT code", "energy_above_hull_meV_per_atom": 3, "magnetic_order": "none"}, "notes_on_the_results": {"notes": ["Within 1.5 eV of the Fermi level the density of states, per eV and atom and averaged over about 0.1 eV, is highest (1.78) at +0.40 eV. Within 1.5 eV of the Fermi level it is lowest (0.19) at the upper end of that range."]}, "run_times": {"this_property": ["Our DFT code, r²SCAN single point with density of states (8 atoms, 10×10×10 k-mesh, 18×18×18 k-mesh for the density of states): 26 s on 16 vCPUs (AMD EPYC)."]}}